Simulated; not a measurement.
{"formula": "Pt2AuGe4", "space_group": "R-3m", "property": "Mössbauer parameters", "of": {"nucleus": "197Au"}, "method": {"name": "r²SCAN", "program": "dft", "known_error": "Those of linear gold(I) were 11 to 38% too small, and those of square-planar gold(III) up to 1.9 mm/s off, most of all where the measured one is near zero."}, "notes": ["Spin–orbit coupling is left out, which can move the gradients at and beside Pt and Au. In our tests it moved some heavy elements' by next to nothing, and Bi's in Bi₂Se₃ by over half."], "values": {"sites": {"Au": {"isomer_shift_mm_per_s": null, "quadrupole_splitting_mm_per_s": -2.44, "Vzz_1e21_V_per_m2": -23.0, "asymmetry": 0, "Vzz_axis": "along c (towards a neighbouring Pt)"}}}, "structure": {"cell": {"a": 4.095, "c": 26.62}, "sites": [["Pt", "6c", 0, 0, 0.1023], ["Au", "3a", 0, 0, 0], ["Ge", "6c", 0, 0, 0.1988], ["Ge", "6c", 0, 0, 0.3897]], "relaxed_in": "r²SCAN", "starting_structure": "a guess, made by putting other elements into a known structure and scaling its cell"}, "ground_state": {"method": "r²SCAN", "program": "dft", "energy_above_hull_meV_per_atom": 61, "magnetic_order": "none"}, "notes_on_the_results": {"notes": ["The parameters are for atoms at rest. Velocities are for the γ ray of 77.3 keV. The splitting has the sign of eQVzz, for the ground level's tabulated quadrupole moment Q of +547 mb (Stone, IAEA, INDC(NDS)-0833, 2021).", "At Au the isomer shift comes out as +2.26 mm/s.", "By Löwdin's projections in the DFT code, Au's d orbitals hold 9.57 electrons, and dxy + dx²−y² − (dxz + dyz)/2 − dz² is +0.03, with z along the axis of Vzz. These counts move charge from anions to cations, so they compare only between sites with like neighbours, and to about 0.03 electron. A positive imbalance makes Vzz more positive, but uneven p orbitals, which aren't counted, often outweigh it.", "The isomer shift is against a source in Pt, from the density at the nucleus by a straight line that is fitted to the measured shifts of 12 sites. It misses those by nearly a fifth of their range, so the shift isn't given as a value."]}, "run_times": {"this_property": ["r²SCAN single point with electric field gradients (7 atoms, 3,200 k-points): 2.9 min on 4 vCPUs (Intel Xeon).", "r²SCAN single point with electric field gradients on a coarser k-mesh as a check (7 atoms, 1,728 k-points): 62 s on 4 vCPUs (Intel Xeon).", "r²SCAN single point (7 atoms, 722 k-points): 23 s on 4 vCPUs (Intel Xeon).", "Together these used 17 vCPU-minutes."]}}